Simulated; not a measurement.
{"formula": "ZnGaON", "space_group": "Pca2_1", "property": "electric field gradients and quadrupole couplings", "method": {"name": "r²SCAN", "program": "dft", "known_error": "In our tests on 74 crystals, 83 quadrupole couplings of various elements lay typically 10% from the measured ones, and within 25% four times in five, though small ones can be far off."}, "notes": ["The gradients are for atoms at rest. Vzz is the tensor's principal value of largest size. A coupling is the size of eQVzz/h, for the isotope's tabulated quadrupole moment Q (Stone, IAEA, INDC(NDS)-0833, 2021).", "The remaining notes are on the crystal's structure and ground state.", "The gap of an oxide of Zn, Cd, In or tetravalent Sn in r²SCAN is often half the real one."], "values": {"sites": {"Zn": {"Vzz_1e21_V_per_m2": -4.9, "asymmetry": 0.28, "isotope": "67Zn", "quadrupole_coupling_size_MHz": 14.5, "highest_NQR_line_MHz": 4.27}, "Ga": {"Vzz_1e21_V_per_m2": 6.65, "asymmetry": 0.06, "Vzz_axis": "towards a neighbouring O", "isotope": "69Ga", "quadrupole_coupling_size_MHz": 27.5, "highest_NQR_line_MHz": 13.8}, "O": {"Vzz_1e21_V_per_m2": 1.71, "asymmetry": 0.2, "isotope": "17O", "quadrupole_coupling_size_MHz": 1.06, "highest_NQR_line_MHz": 0.315}, "N": {"Vzz_1e21_V_per_m2": -0.74, "asymmetry": 0.09, "isotope": "14N", "quadrupole_coupling_size_MHz": 0.364, "highest_NQR_line_MHz": 0.281}}}, "structure": {"cell": {"a": 5.561, "b": 6.41, "c": 5.206}, "sites": [["Zn", "4a", 0.0793, 0.1336, 0], ["Ga", "4a", 0.0875, 0.6168, 0.0008], ["O", "4a", 0.0736, 0.1325, 0.3904], ["N", "4a", 0.0905, 0.6184, 0.3695]], "relaxed_in": "r²SCAN", "starting_structure": "a calculated one from the Open Quantum Materials Database"}, "ground_state": {"method": "r²SCAN", "program": "dft", "energy_above_hull_meV_per_atom": 10, "magnetic_order": "none"}, "notes_on_the_results": {"notes": ["By Löwdin's projections, Ga's p orbital along the axis of Vzz holds 0.45 electrons, and the two across it 0.51 each on average. These counts move charge from anions to cations, so they compare only between sites with like neighbours, and to about 0.03 electron. So small an imbalance says little about the gradient.", "The remaining notes are on the crystal's structure and ground state.", "The crystal lies 10 meV per atom above another structure of this formula, one from our own calculations in space group P3m1."]}, "run_times": {"this_property": ["r²SCAN single point with electric field gradients (16 atoms, 200 k-points): 35 s on 4 vCPUs (Intel Xeon).", "r²SCAN single point (16 atoms, 200 k-points): 35 s on 4 vCPUs (AMD EPYC).", "Together these used 4.7 vCPU-minutes."]}}